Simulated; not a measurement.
{"formula": "LaCe2UO8", "space_group": "Pmmm", "property": "effective masses", "method": {"name": "r²SCAN+U without spin–orbit coupling or phonons, as the bare bands' conductivity masses, averaged over each edge's carriers at 300 K", "program": "The DFT code and BoltzTraP2 26.3.1"}, "notes": ["A carrier's mass is the harmonic mean over directions.", "The distance to the next band is the least at one k-point, among the states within 0.1 eV of the edge.", "The moments are held in their order, which a real crystal may have lost at 300 K. Another order, even of nearly the same energy, can halve or double a heavy mass.", "Values are capped at 50 mₑ. A heavier mass is only rough, and the interpolation's noise can make it far too light.", "These masses can depend strongly on the U, and with the same U two codes differed by a quarter in one of our tests. Real carriers in such a crystal may hop as small polarons, which are left out.", "In reality an actinide's 5f bands are much changed by spin–orbit coupling and by correlation, which are left out, so the figures for any edge that is made of them are only a rough guide.", "The remaining notes are on the crystal's structure and ground state.", "The ground state's moments on uranium are the spins alone, without the orbital moments that spin–orbit coupling brings. The real moments on uranium, and their order, may be quite different, or they may vanish.", "In our tests on UO₂, CeO₂ and CeF₃, the gap in r²SCAN+U was about 1 to 3 eV too narrow (against the measured gaps in Chen and Kaltsoyannis, J. Phys. Chem. C 126, 11426, 2022; Lukens et al., Chemical Science, 2023; and Itoh et al., Journal of Luminescence, 2009).", "With spin–orbit coupling a gap in r²SCAN+U is usually too narrow, so it needn't be nearer the real one than the gap without.", "r²SCAN+U can choose the wrong magnetic order, or give one to a crystal that really has none."], "caution": "Some of these results are doubtful; see the notes after them.", "values": {"electron_mass_mₑ": 11, "electron_masses_by_direction_mₑ": {"along b": 9.3, "along a": 12, "along c": 14}, "electron_density_of_states_mass_mₑ": 9.3, "effective_density_of_conduction_states_at_300_K_per_cm3": 7.1e+20, "distance_to_the_next_conduction_band_of_its_spin_eV": 0.0, "hole_mass_mₑ": 19, "hole_masses_by_direction_mₑ": {"along b": 11, "along a": 18, "along c": "over 50"}, "hole_density_of_states_mass_mₑ": 11, "effective_density_of_valence_states_at_300_K_per_cm3": 9.3e+20, "distance_to_the_next_valence_band_of_its_spin_eV": 1.19}, "structure": {"cell": {"a": 3.989, "b": 5.463, "c": 7.564}, "sites": [["La", "1a", 0, 0, 0], ["Ce", "2t", 0.5, 0.5, 0.252], ["U", "1c", 0, 0, 0.5], ["O", "2o", 0.5, 0.2649, 0], ["O", "2p", 0.5, 0.2388, 0.5], ["O", "4u", 0, 0.2504, 0.2734]], "relaxed_in": "r²SCAN+U (U = 1 eV on Ce and 1 eV on uranium)", "starting_structure": "a calculated one from the Alexandria database"}, "ground_state": {"method": "r²SCAN+U", "program": "dft", "energy_above_hull_meV_per_atom": 22, "magnetic_order": "antiferromagnetic"}, "notes_on_the_results": {"notes": ["Holes: 10.8 mₑ along b, 17.6 along a and 120 along c, with a harmonic mean of 19.0. Their density-of-states mass, with all bands and valleys, is 11.1 mₑ. At the edge's own wavevector, the next band of its spin lies 1.48 eV lower. Among the states within 0.1 eV of the edge, that vertical distance falls to about 1.19 eV.", "The gap of these bands, 0.81 eV, is well under HSE06's, 2.18, so their edges may be other states than the real ones, or have other shapes.", "The conduction band may be cerium's 4f, which r²SCAN misplaces.", "The magnetic cell is twice as large as the crystal's primitive cell. That folds the bands, so the next band can be the same one, brought from another wavevector."], "on_the_method": {"known_error": "We have no test on magnets or on bands as narrow as its electrons' and holes', whose masses depend strongly on the functional and the U, and whose real carriers often hop as small polarons."}}, "run_times": {"this_property": ["r²SCAN+U single point with band energies, 4 runs (24 atoms, 128 k-points, spin-polarised): from 79 s (bands at 39 k-points) to 4.5 min (bands at 320 k-points) on 16 vCPUs (Intel Xeon), summing to 12 min.", "BoltzTraP2, band interpolation and Boltzmann transport (24 atoms, 50 bands, 134 irreducible k-points): 11 s on 4 vCPUs (AMD EPYC).", "Together these used 3.2 vCPU-hours."]}}